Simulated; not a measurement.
{"material": "amorphous C₅₉Si₂₃N₁₈ at 2.581 g/cm³", "family": "covalent amorphous films", "design": {"base": "C", "second": "Si", "second_percent": 23, "third": "N", "third_percent": 18, "fourth": null, "fourth_percent": 0, "packing": 84}, "nominal_atomic_percent": {"C": 59.0, "N": 18.0, "Si": 23.0}, "method": "One cell of this glass, which learned potentials quenched from the melt and DFT then relaxed. One cell's values scatter about the glass's. Springs hindered gas molecules from forming while it was hot, and where there is Si they also hinder any O from bonding to C or H. The density is an input. So fast a quench leaves far more dangling bonds than a real film has, and the composition may really crystallise or unmix. VASP then calculated the cells in r²SCAN+rVV10 at one k-point, without spin. A learned potential proposes how the ions follow a strain or a field, and directions in which it slides are pinned. That can leave one cell's modulus a fifth too high. The moduli are Voigt's averages, an upper bound. Neighbours are counted within 0.4 Å of the sum of their covalent radii but not across four-membered rings, and their means are over the atoms other than hydrogen. The mean bond length averages each kind of bond's median, and leaves out bonds to hydrogen. The formation energy is from the elements' crystals and molecules, with no correction. The electrons' responses are plain r²SCAN's. The spectrum is of independent electrons on a finer mesh, with the empty bands raised by HSE06's shift. The index is at 633 nm, from ε∞ in a finite field, with that spectrum's dispersion.", "check_against_measurements": {"summary": "Against measurements on deposited films, at their measured densities, this method's mean error, and its root-mean-square error in a change, were: Young's modulus 15% high and 31% (9 cases, and 4 with no value); index 31% high and 76% (10 cases, and 7 with no value); dielectric constant κ 4% low and 23% (13 cases, and 1 with no value). Over amorphous materials of all sorts, they were 1% high and 2% for 50 bond lengths, and 1% high and 13% for 53 coordination numbers. The index did no better than predicting no change. No formation energy or thermal conductivity was compared.", "properties": {"Young's modulus": {"bar": "missed, with an error in a change of 31%, against a bar of 22% and 143% for predicting no change", "least_change_taken_as_resolved": "37%"}, "dielectric constant κ": {"bar": "missed, with an error in a change of 23%, against a bar of 15% and 40% for predicting no change", "least_change_taken_as_resolved": "27%"}, "mean bond length": {"bar": "missed, with an error in a change of 2.7% among films, against a bar of 2% and 22% for predicting no change", "least_change_taken_as_resolved": "4%"}, "mean coordination number": {"bar": "missed, with an error in a change of 13% (15% among films), against a bar of 10% and 69% for predicting no change", "least_change_taken_as_resolved": "17%"}}, "failed": {"refractive index": "an error in a change of 76%, against a bar of 3.5% and 18% for predicting no change"}}, "atoms_in_the_cell": {"C": 59, "N": 18, "Si": 23}, "density_g_per_cm3": 2.581, "youngs_modulus_gpa": 242.828, "mean_coordination": 3.38, "mean_bond_length_angstrom": 1.649, "formation_energy_ev_per_atom": 0.106, "pressure_gpa": -0.546, "bulk_modulus_gpa": 170.759, "shear_modulus_gpa": 96.132, "failures": [], "structure_from_the_learned_potential": {"cubic_cell_side_angstrom": 10.111, "positions_angstrom": {"C": [[9.946, 5.357, 7.201], [6.665, 1.594, 4.995], [0.881, 2.804, 7.477], [8.671, 5.092, 0.482], [7.259, 8.231, 5.795], [1.301, 9.934, 2.051], [5.499, 7.937, 8.343], [4.766, 6.641, 0.061], [3.681, 1.299, 9.222], [4.749, 8.059, 9.625], [2.108, 2.245, 0.413], [5.358, 6.222, 2.411], [1.554, 0.979, 9.948], [9.878, 4.67, 1.28], [5.351, 3.631, 4.945], [8.895, 1.976, 5.637], [7.094, 3.034, 9.305], [9.744, 0.017, 3.898], [9.928, 3.783, 6.87], [5.706, 5.819, 3.804], [1.372, 2.862, 1.548], [4.898, 0.838, 8.635], [5.132, 5.819, 9.131], [3.353, 2.55, 9.95], [5.753, 6.578, 8.066], [0.096, 2.032, 5.185], [5.609, 1.056, 4.271], [7.97, 1.035, 5.144], [8.436, 9.958, 4.465], [6.482, 5.932, 7.024], [8.626, 3.119, 6.453], [4.519, 5.913, 1.36], [0.705, 0.216, 0.779], [2.748, 0.27, 9.434], [7.166, 6.683, 5.83], [4.986, 4.944, 4.708], [4.886, 0.016, 7.555], [7.358, 3.623, 6.403], [6.767, 6.499, 4.382], [0.465, 1.167, 4.173], [6.72, 4.573, 7.345], [0.572, 5.71, 1.877], [9.634, 8.242, 2.232], [4.03, 3.851, 10.1], [5.916, 9.049, 7.593], [0.132, 9.312, 2.818], [7.661, 8.673, 4.511], [7.031, 1.613, 9.641], [8.199, 3.673, 10.016], [5.989, 0.708, 9.594], [0.78, 3.13, 5.858], [5.044, 4.395, 9.239], [7.444, 7.517, 3.594], [9.272, 2.808, 0.164], [6.179, 3.888, 8.525], [7.221, 8.962, 7.016], [6.48, 2.986, 5.447], [0.091, 3.371, 1.059], [3.511, 4.805, 1.102]], "N": [[9.87, 6.247, 4.339], [2.857, 4.912, 6.793], [9.515, 0.021, 0.55], [2.326, 7.725, 0.598], [3.173, 2.335, 3.222], [9.36, 0.375, 8.171], [9.816, 8.083, 6.6], [2.378, 4.896, 3.915], [1.783, 0.003, 6.942], [2.238, 7.562, 3.327], [3.417, 1.981, 6.021], [3.728, 9.323, 4.947], [8.051, 6.049, 1.447], [1.184, 5.576, 9.326], [9.106, 7.745, 9.227], [2.233, 7.574, 7.882], [7.077, 8.641, 1.001], [4.408, 9.255, 2.131]], "Si": [[2.668, 3.87, 2.527], [6.828, 7.189, 1.889], [4.252, 2.238, 4.516], [8.795, 1.185, 9.639], [8.856, 8.84, 7.814], [3.437, 0.289, 6.378], [1.258, 6.091, 3.477], [2.418, 3.253, 6.59], [2.678, 8.588, 2.031], [4.907, 9.66, 3.74], [8.802, 8.522, 0.655], [1.379, 8.455, 6.627], [1.902, 6.037, 0.664], [9.579, 5.993, 9.057], [2.777, 7.839, 4.935], [9.251, 6.529, 5.927], [1.68, 1.518, 2.849], [9.102, 6.648, 2.784], [0.817, 1.035, 7.987], [3.361, 5.566, 5.228], [2.916, 8.447, 9.25], [1.706, 5.868, 7.733], [5.575, 9.352, 0.602]]}}, "structure_relaxed_by_dft": {"cubic_cell_side_angstrom": 10.111, "positions_angstrom": {"C": [[9.945, 5.336, 7.201], [6.673, 1.614, 4.971], [0.866, 2.774, 7.493], [8.667, 5.09, 0.486], [7.23, 8.292, 5.737], [1.287, 9.943, 2.042], [5.554, 7.97, 8.42], [4.781, 6.652, 0.087], [3.677, 1.298, 9.229], [4.751, 8.071, 9.667], [2.093, 2.257, 0.379], [5.312, 6.275, 2.453], [1.539, 0.981, 9.935], [9.876, 4.676, 1.28], [5.343, 3.641, 4.954], [8.897, 1.97, 5.638], [7.11, 3.035, 9.268], [9.786, 10.066, 3.938], [9.93, 3.771, 6.882], [5.689, 5.878, 3.847], [1.382, 2.875, 1.527], [4.896, 0.826, 8.653], [5.172, 5.833, 9.163], [3.352, 2.542, 9.956], [5.814, 6.611, 8.107], [0.096, 2.013, 5.186], [5.6, 1.083, 4.27], [7.975, 1.034, 5.122], [8.449, 9.961, 4.446], [6.488, 5.967, 7.026], [8.628, 3.114, 6.461], [4.522, 5.928, 1.381], [0.698, 0.234, 0.785], [2.732, 0.272, 9.409], [7.17, 6.7, 5.831], [4.955, 4.925, 4.641], [4.875, 0.019, 7.553], [7.374, 3.651, 6.378], [6.79, 6.502, 4.406], [0.496, 1.121, 4.213], [6.716, 4.591, 7.331], [0.568, 5.734, 1.861], [9.694, 8.218, 2.204], [4.043, 3.855, 10.092], [5.9, 9.041, 7.607], [0.164, 9.284, 2.827], [7.633, 8.704, 4.461], [7.005, 1.651, 9.696], [8.245, 3.702, 9.949], [5.979, 0.72, 9.635], [0.767, 3.115, 5.869], [5.056, 4.394, 9.241], [7.492, 7.481, 3.591], [9.319, 2.846, 0.085], [6.183, 3.876, 8.488], [7.192, 8.957, 6.987], [6.509, 3.024, 5.411], [0.093, 3.384, 1.063], [3.522, 4.836, 1.098]], "N": [[9.879, 6.235, 4.358], [2.864, 4.902, 6.778], [9.505, 0.048, 0.566], [2.3, 7.756, 0.588], [3.172, 2.336, 3.204], [9.331, 0.345, 8.162], [9.808, 8.065, 6.594], [2.319, 4.848, 3.915], [1.743, 10.1, 6.904], [2.275, 7.531, 3.309], [3.377, 1.969, 6.024], [3.722, 9.305, 4.976], [8.037, 6.018, 1.463], [1.208, 5.577, 9.32], [9.107, 7.719, 9.228], [2.258, 7.57, 7.854], [7.106, 8.623, 1.022], [4.412, 9.266, 2.156]], "Si": [[2.667, 3.88, 2.5], [6.822, 7.162, 1.898], [4.222, 2.254, 4.534], [8.778, 1.202, 9.615], [8.823, 8.794, 7.821], [3.413, 0.282, 6.403], [1.238, 6.073, 3.461], [2.386, 3.246, 6.606], [2.68, 8.602, 2.027], [4.899, 9.674, 3.764], [8.841, 8.507, 0.663], [1.362, 8.444, 6.613], [1.917, 6.053, 0.666], [9.597, 5.971, 9.059], [2.775, 7.824, 4.924], [9.241, 6.517, 5.937], [1.659, 1.529, 2.86], [9.055, 6.68, 2.844], [0.799, 1.008, 7.976], [3.326, 5.517, 5.185], [2.935, 8.447, 9.241], [1.721, 5.854, 7.729], [5.608, 9.367, 0.632]]}}, "run_times": ["melt and quenches on learned NEPs in LAMMPS, and an anneal on PET-MAD-S 1.6, 6 runs (100 atoms): 3,782 to 4,626 s each on 4 vCPUs (AMD EPYC).", "r²SCAN+rVV10 relaxation in VASP, 4 runs (100 atoms): 360 to 1,020 s each on 16 vCPUs (AMD EPYC).", "r²SCAN response to a field in VASP (100 atoms): 991 s on 16 vCPUs (Intel Xeon).", "r²SCAN+rVV10 force constants in VASP (100 atoms): 415 s on 16 vCPUs (AMD EPYC).", "r²SCAN+rVV10 elastic constants in VASP, 4 runs (100 atoms): 696 to 1,994 s each on 16 vCPUs (AMD EPYC, Intel Xeon).", "HSE06 levels in VASP, 2 runs (100 atoms): 71 to 91 s each on 16 vCPUs (AMD EPYC, Intel Xeon).", "r²SCAN optical spectrum in VASP, 2 runs (100 atoms): 241 to 463 s each on 16 vCPUs (AMD EPYC, Intel Xeon).", "r²SCAN response to a field in VASP, with no result: 44 s on 16 vCPUs (AMD EPYC)."]}